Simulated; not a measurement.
{"formula": "Sc4Pt5Al", "space_group": "P4/mmm", "property": "plasma frequency and Fermi velocity", "method": {"name": "r²SCAN", "program": "The DFT code and BoltzTraP2 26.3.1", "known_error": "In our tests on 28 metals, its plasma frequencies missed the measured ones by 13% in the median and were mostly too high, most of all in the magnets Fe and FeSn, at 1.7 and 2.6 times the measured."}, "notes": ["BoltzTraP2 interpolated the bands from 795 irreducible k-points. The sums over the Fermi surface are at 300 K, without spin–orbit coupling. The plasma frequency is Drude's, unscreened. All electrons are taken to have one mean free path λ, which isn't calculated. Correlations that make electrons heavier are left out."], "structure": {"cell": {"a": 3.246, "c": 16.192}, "sites": [["Sc", "2g", 0, 0, 0.1037], ["Sc", "2g", 0, 0, 0.3099], ["Pt", "1c", 0.5, 0.5, 0], ["Pt", "2h", 0.5, 0.5, 0.2092], ["Pt", "2h", 0.5, 0.5, 0.4122], ["Al", "1b", 0, 0, 0.5]], "relaxed_in": "r²SCAN", "starting_structure": "a calculated one from the Alexandria database"}, "values": {"plasma_frequency_eV": 5.77, "rms_fermi_velocity_1e5_m_per_s": 7.09, "resistivity_times_mean_free_path_1e-16_ohm_m2": 11.0, "lowest_plasma_frequency_eV": 3.37, "highest_plasma_frequency_eV": 6.65, "resistivity_times_mean_free_path_along_best_axis_1e-16_ohm_m2": 8.68, "resistivity_times_mean_free_path_along_worst_axis_1e-16_ohm_m2": 23.6}, "ground_state": {"method": "r²SCAN", "program": "dft", "energy_above_hull_meV_per_atom": 53, "magnetic_order": "none"}, "notes_on_the_results": {"notes": ["The plasma frequency is 6.65 eV in the ab plane and 3.37 along c, with a root mean square of 5.77. On their own k-mesh, these sums have 0.43 states per eV and atom at the Fermi level.", "The resistivity times λ is 8.68 × 10⁻¹⁶ Ω m² in the ab plane and 23.6 along c, with a harmonic mean of 11.0."]}, "run_times": {"this_property": ["r²SCAN single point with band energies (10 atoms, 288 k-points, bands at 56 k-points): 16 s on 4 vCPUs (AMD EPYC).", "r²SCAN single point with band energies, 6 runs (10 atoms, 288 k-points): from 9 s (bands at 128 k-points) to 19 s (bands at 795 k-points) on 16 vCPUs (AMD EPYC), summing to 87 s.", "BoltzTraP2, band interpolation and Boltzmann transport, 4 runs (10 atoms, 8 bands): from 12 s (128 irreducible k-points) to 16 s (795 irreducible k-points) on 4 vCPUs (AMD EPYC), summing to 57 s.", "Together these used 28 vCPU-minutes."]}}